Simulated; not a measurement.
{"formula": "Ti2MnIn", "space_group": "P4/mmm", "property": "magnetic ground state among collinear orders", "method": {"name": "r²SCAN", "program": "dft", "known_error": "On metals of V to Ni other than oxides and halides in our tests, it told rightly whether a magnet has a net moment or is an antiferromagnet in 82 of 96, made strong magnets' net moments 14% too large on average, and gave moments to 13 of 22 that have no magnetic order. Its competing phases and elements may have used any of our builds. Put on one zero, their energies agreed within 0.13 meV per atom in nine of ten, but about one magnetic run in fifty ended in another state."}, "notes": ["The moments are spins alone, and a site's is that within a sphere whose radius is about 0.4 of its atom's shortest bond.", "Plain r²SCAN's moments in the antiferromagnetic metals that we tested were about right where the measured ones are large, but 1 to 2 μB too high where those are about 2 μB or less. Plain r²SCAN also gives moments, small or large, to many metals that have no magnetic order."], "caution": "Some of these results are doubtful; see the notes after them.", "structure": {"cell": {"a": 3.185, "c": 6.628}, "sites": [["Ti", "2g", 0, 0, 0.2093], ["Mn", "1c", 0.5, 0.5, 0], ["In", "1d", 0.5, 0.5, 0.5]], "relaxed_in": "r²SCAN", "starting_structure": "a calculated one from the Open Quantum Materials Database"}, "values": {"magnetic_order": "antiferromagnetic", "kind_of_order_is_decided_in_this_method": true, "net_moment_μB_per_formula_unit": 0.0, "site_moments_μB": {"Ti": [0.84, -0.84], "Mn": [2.57, -2.57]}, "list_of_orders": [{"order": "the ground state's order (spins opposed in all of the Mn–Mn pairs at 6.63 Å)", "energy_meV_per_magnetic_atom": -7.5}, {"order": "parallel spins on Mn with Ti opposed", "energy_meV_per_magnetic_atom": 0}]}, "ground_state": {"method": "r²SCAN", "program": "dft", "energy_above_hull_meV_per_atom": 62}, "notes_on_the_results": {"notes": ["By their coarse meshes of k-points, the list's energies can be several meV off.", "The crystal lies 62 meV per atom above another structure of this formula, one from the Materials Project in space group F-43m.", "Spins are parallel out to 6.37 Å, and opposed in all of the Mn–Mn pairs at 6.63 Å and in none at 7.12 Å. The spins form alternating (001) layers, 6.6 Å apart.", "This is the lowest state found from 26 collinear starts. The list's distances and energies, per Mn, are from rougher runs with fewer k-points, on one structure close to the final one. With the two compared states relaxed and with the full k-points, this state lies 4.7 meV per Mn below the state whose large Mn spins are parallel."]}}